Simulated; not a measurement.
{"formula": "Fr2Ti2O5", "space_group": "C2/m", "property": "lattice thermal conductivity", "of": {"temperature_K": 300}, "method": {"name": "the phonons' Boltzmann equation with three-phonon, four-phonon and isotope scattering, and wave-like tunnelling between branches, on forces from r²SCAN+U", "program": "The DFT code, phono3py 4.13 and FourPhonon 1.3, with our own scripts for the force constants", "known_error": "In our test of r²SCAN near 300 K on 44 crystals that are bonded in three dimensions, it lay typically 13% above single crystals' measured values and 50% above polycrystals', and one in ten was off by a factor of 2."}, "notes": ["The crystal is taken as perfectly ordered, and any mixing of its elements on one kind of site, as in a solid solution, would usually lower the conductivity, and greatly if their masses differ widely.", "The conductivity is a mean over directions, for the perfect lattice as it is at 0 K, whether or not that survives to this temperature.", "The force constants were fitted to the forces in 158 randomly displaced supercells, with Born charges found by perturbation theory with r²SCAN+U.", "The strongest bonds set the cubic forces' share, which says little of a loosely held atom.", "The carriers' medians are weighted by the heat that each mode carries, and that of the free path needn't be the product of the other two. These medians follow whichever modes still carry the heat, so more scattering can raise them.", "The carriers' speed along a direction is only its part that way, and the figures that name no direction are of the mean.", "Branches are counted from the lowest at each wavevector.", "The phonons' mesh has 1,050 wavevectors, and a listed mode's share of the heat is that of all its equivalent wavevectors together. The modes nearest Γ also stand for the longer waves that the mesh misses, so their shares, and those of the lowest frequencies, depend on the mesh.", "Tunnelling between branches is in the conductivity, and is left out of the shares of the heat and of the medians.", "Fr is taken as one isotope, and the defects that radioactive decay leaves in a real crystal, which lower its conductivity, are left out.", "Wavevectors q are in the reciprocal axes of the conventional cell.", "The vibrations are calculated without spin–orbit coupling, which can shift them with such heavy atoms.", "The remaining notes are on the crystal's structure and ground state.", "Nearly all the compounds of Fr from which the hull is built are copies of like elements' compounds, so a missing competing phase is likelier than usual.", "In our tests on oxides, the gap in r²SCAN with a U missed measured ones by 0.5 eV on average, and was about as often too wide as too narrow."], "caution": "Some of these results are doubtful; see the notes after them.", "values": {"conductivity_W_per_m_K": 2.6, "conductivity_by_axis_W_per_m_K": {"a": 2.9, "b": 3.8, "c": 1.4}, "principal_conductivities_W_per_m_K": [1.2, 3.0, 3.8], "isotopically_pure_conductivity_W_per_m_K": 2.7, "conductivity_in_100_nm_grains_W_per_m_K": 2.1, "conductivity_by_axis_within_one_100_nm_grain_W_per_m_K": {"a": 2.3, "b": 3.3, "c": 1.0}, "frequency_below_which_heat_is_carried_in_100_nm_grains_cm-1": {"50%": 75, "90%": 477}, "percent_of_heat_by_the_lowest_three_branches_in_100_nm_grains": 35, "lattice_thermal_diffusivity_mm2_per_s": 1.5, "isochoric_heat_capacity_MJ_per_m3_K": 1.77, "heat_carriers": {"median_free_path_nm": 7.7, "median_speed_km_per_s": 1.9, "median_lifetime_ps": 7.2, "percent_of_heat_capacity_that_carries_half_the_heat": 5.2}, "heat_carriers_along_the_best_direction": {"median_speed_km_per_s": 1.5, "median_lifetime_ps": 4.8, "percent_of_heat_capacity_that_carries_half_the_heat": 5.4}, "heat_carriers_along_the_worst_direction": {"median_speed_km_per_s": 1.3, "median_lifetime_ps": 14, "percent_of_heat_capacity_that_carries_half_the_heat": 0.37}, "frequency_below_which_heat_is_carried_cm-1": {"50%": 50, "90%": 413}, "percent_of_heat_by_frequency_cm-1": {"0 to 100": 61, "100 to 200": 8, "200 to 300": 12, "300 to 400": 8, "400 to 500": 3, "500 to 600": 4, "over 600": 3}, "percent_of_heat_by_branch": {"1": 13, "2": 19, "3": 14, "4": 8, "5": 3, "6": 2, "7 to 27": 40}, "modes_that_carry_the_most_heat": [{"branch": 2, "at": "q = (0, 1/15, 1/7)", "equivalent_wavevectors": 4, "frequency_cm-1": 21, "speed_km_per_s": 2.9, "lifetime_ps": 53, "percent_of_heat": 2.7}, {"branch": 3, "at": "q = (0, 1/15, 0)", "equivalent_wavevectors": 2, "frequency_cm-1": 25, "speed_km_per_s": 3.7, "lifetime_ps": 35, "percent_of_heat": 1.7}, {"branch": 2, "at": "q = (0, 0, 1/7)", "equivalent_wavevectors": 2, "frequency_cm-1": 14, "speed_km_per_s": 2.3, "lifetime_ps": 78, "percent_of_heat": 1.6}, {"branch": 1, "at": "q = (1/5, 0, 0)", "equivalent_wavevectors": 2, "frequency_cm-1": 13, "speed_km_per_s": 2.3, "lifetime_ps": 86, "percent_of_heat": 1.6}, {"branch": 3, "at": "q = (1/5, 0, 0)", "equivalent_wavevectors": 2, "frequency_cm-1": 25, "speed_km_per_s": 3.8, "lifetime_ps": 32, "percent_of_heat": 1.6}, {"branch": 3, "at": "q = (0, 0, 1/7)", "equivalent_wavevectors": 2, "frequency_cm-1": 19, "speed_km_per_s": 3.1, "lifetime_ps": 36, "percent_of_heat": 1.4}, {"branch": 1, "at": "q = (1/5, 0, −1/7)", "equivalent_wavevectors": 2, "frequency_cm-1": 14, "speed_km_per_s": 1.9, "lifetime_ps": 100, "percent_of_heat": 1.3}, {"branch": 2, "at": "q = (0, 1/15, 0)", "equivalent_wavevectors": 2, "frequency_cm-1": 15, "speed_km_per_s": 2.5, "lifetime_ps": 58, "percent_of_heat": 1.3}], "heat_capacity_weighted_anharmonic_linewidth_percent_of_frequency": 2.7, "cubic_forces_at_classical_thermal_displacements_percent_of_harmonic": 16, "four_phonon_percent_of_heat_carrying_phonons_scattering": 14, "tunnelling_percent_of_conductivity": 8}, "structure": {"cell": {"a": 11.459, "b": 3.878, "c": 7.748, "beta": 101.7}, "sites": [["Fr", "4i", 0.394, 0, 0.652], ["Ti", "4i", 0.1463, 0, 0.9212], ["O", "2a", 0, 0, 0], ["O", "4i", 0.1169, 0, 0.6947], ["O", "4i", 0.3211, 0, 0.0194]], "relaxed_in": "r²SCAN+U (U = 1.4 eV on Ti)", "starting_structure": "a guess, made by putting other elements into another crystal's structure, with its cell estimated from like compounds, by learned potentials and a fit to DFT's volumes"}, "ground_state": {"method": "r²SCAN+U", "program": "dft", "energy_above_hull_meV_per_atom": 0, "magnetic_order": "none"}, "notes_on_the_results": {"notes": ["The direction of the lowest principal value lies 7° from the normal to a and b.", "The conductivity would be 18% higher without four-phonon scattering, and 3% lower in the relaxation-time approximation.", "Our own correction for the longest sound waves, which phono3py's mesh samples poorly, gives 9% of the conductivity.", "The grains' walls are taken to scatter every phonon. The conductivity in grains includes 0.20 W/(m K) of tunnelling, which was calculated again with the walls' scattering added to the modes' widths. The values by axis within one grain include tunnelling.", "Tunnelling isn't calculated again for the mean values without four-phonon scattering and with one isotope of each element, but is held at 0.20 W/(m K).", "By the fitted force constants, the lowest optical mode at Γ is 38 cm⁻¹, moving the atoms mostly along b, with 100% of its kinetic energy on Fr; and the lowest mode of the waves that double the cell, at q = (0, 0, 1/2), is 28 cm⁻¹, moving the atoms mostly along b, with 80% of its kinetic energy on Fr and 11% on Ti. Under 40 cm⁻¹ the fit can be off by tens of cm⁻¹, and can hide a weak instability. A mode can be low because its atoms are heavy, so these shares needn't show which atom is held most loosely.", "A separate calculation of its harmonic spectrum, by frozen waves, found no imaginary mode at its own wavevectors."]}, "run_times": {"this_property": ["Drawing of randomly displaced supercells: 1 s on 4 vCPUs (AMD EPYC).", "r²SCAN+U single point, 132 runs: from 28 s (27 atoms, 8 k-points) to 1.8 min (36 atoms, 2×2×2 k-mesh) on 4 vCPUs (Intel Xeon), summing to 2.5 h.", "r²SCAN+U single point, 30 runs (45 atoms): from 28 s (9 k-points) to 1.9 min (8 k-points) on 16 vCPUs (Intel Xeon), summing to 22 min.", "r²SCAN+U DFPT permittivity and Born charges with their ground state (9 atoms, 60 k-points, 80-point k-mesh for the field's response in a reduced basis, 192-point k-mesh for the sum of the electric susceptibility): 99 s on 16 vCPUs (Intel Xeon).", "phono3py and FourPhonon, phonon Boltzmann transport with three-phonon scattering and randomly sampled four-phonon processes, after a fit of force constants to given forces (9 atoms, 1,050 three-phonon q-points): 6.0 min on 16 vCPUs (AMD EPYC).", "Together these used 18 vCPU-hours."]}}